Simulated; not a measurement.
{"formula": "ZnAlON", "space_group": "Pca2_1", "property": "lattice thermal conductivity", "of": {"temperature_K": 600}, "method": {"name": "the phonons' Boltzmann equation with three-phonon, four-phonon and isotope scattering, and wave-like tunnelling between branches, on forces from r²SCAN", "program": "The DFT code, phono3py 4.13 and FourPhonon 1.3, with our own scripts for the force constants", "known_error": "In our test of r²SCAN near 300 K on 44 crystals that are bonded in three dimensions, it lay typically 13% above single crystals' measured values and 50% above polycrystals', and one in ten was off by a factor of 2."}, "notes": ["The crystal is taken as perfectly ordered, and any mixing of its elements on one kind of site, as in a solid solution, would usually lower the conductivity, and greatly if their masses differ widely.", "The conductivity is a mean over directions, for the perfect lattice as it is at 0 K, whether or not that survives to this temperature.", "The force constants were fitted to the forces in 86 randomly displaced supercells, with Born charges found by perturbation theory with r²SCAN.", "The strongest bonds set the cubic forces' share, which says little of a loosely held atom.", "The carriers' medians are weighted by the heat that each mode carries, and that of the free path needn't be the product of the other two. These medians follow whichever modes still carry the heat, so more scattering can raise them.", "The carriers' speed along a direction is only its part that way, and the figures that name no direction are of the mean.", "Branches are counted from the lowest at each wavevector.", "The phonons' mesh has 441 wavevectors, and a listed mode's share of the heat is that of all its equivalent wavevectors together. The modes nearest Γ also stand for the longer waves that the mesh misses, so their shares, and those of the lowest frequencies, depend on the mesh.", "Tunnelling between branches is in the conductivity, and is left out of the shares of the heat and of the medians.", "Wavevectors q are in the reciprocal axes of the conventional cell.", "The remaining notes are on the crystal's structure and ground state.", "The gap in r²SCAN is typically 20 to 30% too narrow, by our tests."], "values": {"conductivity_W_per_m_K": 8.9, "conductivity_by_axis_W_per_m_K": {"a": 9.2, "b": 5.6, "c": 12}, "isotopically_pure_conductivity_W_per_m_K": 9.2, "conductivity_in_100_nm_grains_W_per_m_K": 6.3, "conductivity_by_axis_within_one_100_nm_grain_W_per_m_K": {"a": 7.0, "b": 3.0, "c": 9.1}, "frequency_below_which_heat_is_carried_in_100_nm_grains_cm-1": {"50%": 156, "90%": 350}, "percent_of_heat_by_the_lowest_three_branches_in_100_nm_grains": 32, "lattice_thermal_diffusivity_mm2_per_s": 2.9, "isochoric_heat_capacity_MJ_per_m3_K": 3.1, "heat_carriers": {"median_free_path_nm": 14, "median_speed_km_per_s": 3.2, "median_lifetime_ps": 5.3, "percent_of_heat_capacity_that_carries_half_the_heat": 2.1}, "heat_carriers_along_the_best_direction": {"median_speed_km_per_s": 2.7, "median_lifetime_ps": 3.8, "percent_of_heat_capacity_that_carries_half_the_heat": 2.0}, "heat_carriers_along_the_worst_direction": {"median_speed_km_per_s": 2.6, "median_lifetime_ps": 31, "percent_of_heat_capacity_that_carries_half_the_heat": 0.12}, "frequency_below_which_heat_is_carried_cm-1": {"50%": 94, "90%": 325}, "percent_of_heat_by_frequency_cm-1": {"0 to 50": 29, "50 to 100": 22, "100 to 150": 11, "150 to 200": 10, "200 to 250": 11, "250 to 300": 5, "300 to 350": 6, "350 to 400": 3, "over 400": 4}, "percent_of_heat_by_branch": {"1": 18, "2": 21, "3": 11, "4": 1, "5": 2, "6": 1, "7 to 48": 46}, "modes_that_carry_the_most_heat": [{"branch": 1, "at": "q = (0, 1/7, 0)", "equivalent_wavevectors": 2, "frequency_cm-1": 25, "speed_km_per_s": 3.6, "lifetime_ps": 140, "percent_of_heat": 3.1}, {"branch": 3, "at": "q = (0, 1/7, 0)", "equivalent_wavevectors": 2, "frequency_cm-1": 47, "speed_km_per_s": 6.5, "lifetime_ps": 40, "percent_of_heat": 3.0}, {"branch": 1, "at": "q = (0, 0, 1/9)", "equivalent_wavevectors": 2, "frequency_cm-1": 27, "speed_km_per_s": 3.6, "lifetime_ps": 110, "percent_of_heat": 2.9}, {"branch": 3, "at": "q = (1/7, 0, 0)", "equivalent_wavevectors": 2, "frequency_cm-1": 62, "speed_km_per_s": 5.7, "lifetime_ps": 27, "percent_of_heat": 2.2}, {"branch": 2, "at": "q = (0, 1/7, 0)", "equivalent_wavevectors": 2, "frequency_cm-1": 25, "speed_km_per_s": 3.7, "lifetime_ps": 84, "percent_of_heat": 2.0}, {"branch": 2, "at": "q = (0, 1/7, 1/9)", "equivalent_wavevectors": 4, "frequency_cm-1": 37, "speed_km_per_s": 3.4, "lifetime_ps": 49, "percent_of_heat": 2.0}, {"branch": 3, "at": "q = (0, 0, 1/9)", "equivalent_wavevectors": 2, "frequency_cm-1": 51, "speed_km_per_s": 5.8, "lifetime_ps": 28, "percent_of_heat": 1.9}, {"branch": 2, "at": "q = (1/7, 0, 1/9)", "equivalent_wavevectors": 4, "frequency_cm-1": 43, "speed_km_per_s": 3.6, "lifetime_ps": 37, "percent_of_heat": 1.9}], "heat_capacity_weighted_anharmonic_linewidth_percent_of_frequency": 1.7, "cubic_forces_at_classical_thermal_displacements_percent_of_harmonic": 22, "four_phonon_percent_of_heat_carrying_phonons_scattering": 13, "tunnelling_percent_of_conductivity": 5}, "structure": {"cell": {"a": 5.38, "b": 7.073, "c": 5.049}, "sites": [["Zn", "4a", 0.1588, 0.0651, 0], ["Al", "4a", 0.0774, 0.6168, 0.1065], ["O", "4a", 0.1296, 0.5533, 0.7621], ["N", "4a", 0.0265, 0.1465, 0.6612]], "relaxed_in": "r²SCAN", "starting_structure": "a calculated one from the Open Quantum Materials Database"}, "ground_state": {"method": "r²SCAN", "program": "dft", "energy_above_hull_meV_per_atom": 65, "magnetic_order": "none"}, "notes_on_the_results": {"notes": ["The conductivity would be 16% higher without four-phonon scattering, and 1% lower in the relaxation-time approximation.", "Our own correction for the longest sound waves, which phono3py's mesh samples poorly, gives 12% of the conductivity.", "The grains' walls are taken to scatter every phonon. The conductivity in grains includes 0.42 W/(m K) of tunnelling, which was calculated again with the walls' scattering added to the modes' widths. The values by axis within one grain include tunnelling.", "Tunnelling isn't calculated again for the mean values without four-phonon scattering and with one isotope of each element, but is held at 0.42 W/(m K).", "By the fitted force constants, the lowest optical mode at Γ is 69 cm⁻¹, with 75% of its kinetic energy on Zn, 12% on Al and 10% on O; and the lowest mode of the waves that double the cell, at q = (0, 1/2, 0), is 59 cm⁻¹, with 94% of its kinetic energy on Zn. A mode can be low because its atoms are heavy, so these shares needn't show which atom is held most loosely.", "A separate calculation of its harmonic spectrum, by frozen waves, found no imaginary mode at its own wavevectors.", "The remaining notes are on the crystal's structure and ground state.", "The crystal lies 65 meV per atom above another structure of this formula, one from OQMD in space group Pmc2_1."]}, "run_times": {"this_property": ["Drawing of randomly displaced supercells: 1 s on 4 vCPUs (AMD EPYC).", "r²SCAN single point, 90 runs: from 6 s (48 atoms, 12 k-points) to 30 s (80 atoms, 18 k-points) on 16 vCPUs (AMD EPYC), summing to 18 min.", "r²SCAN DFPT permittivity and Born charges with their ground state (16 atoms, 72 k-points, further k-points of its own for the field's response): 19 s on 16 vCPUs (AMD EPYC).", "phono3py and FourPhonon, phonon Boltzmann transport with three-phonon scattering and randomly sampled four-phonon processes, after a fit of force constants to given forces (16 atoms, 441 three-phonon q-points): 3.2 min on 16 vCPUs (Intel Xeon).", "Together these used 5.7 vCPU-hours."]}}